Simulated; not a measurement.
{"formula": "Zr5NiSb3", "space_group": "P6_3/mcm", "property": "pair of antisites", "of": {"defect": "Ni and Sb on each other's sites", "charge": 0}, "method": {"name": "r²SCAN supercell, relaxed in a fixed cell", "program": "dft", "known_error": "It wasn't checked against measurement; in our tests larger cells changed it by up to 0.52 eV, and may change it by more where the two atoms aren't neighbours or leave their sites."}, "notes": ["Two nearby atoms of unlike elements, from among Ni, Sb and Zr, were exchanged in a supercell of 54 atoms that repeats every 10.4 Å, and all atoms were relaxed in the fixed cell.", "An element's sites are numbered in the order in which the structure lists them.", "The values leave out spin–orbit coupling."], "structure": {"cell": {"a": 8.613, "c": 5.785}, "sites": [["Zr", "4d", "1/3", "2/3", 0], ["Zr", "6g", 0.2553, 0, 0.25], ["Ni", "2b", 0, 0, 0], ["Sb", "6g", 0.6115, 0, 0.25]], "relaxed_in": "r²SCAN", "starting_structure": "a calculated one from the Materials Project"}, "values": {"energy_to_exchange_two_nearby_atoms_eV": 1.64}, "ground_state": {"method": "r²SCAN", "program": "dft", "energy_above_hull_meV_per_atom": 0, "magnetic_order": "none"}, "notes_on_the_results": {"notes": ["The cheapest pair that stays exchanged is Ni–Sb (3.65 Å), whose exchange takes 1.64 eV.", "The mean distance to the atoms that were nearest to each site goes from 2.70 to 2.80 Å with Sb on Ni's site (6 Zr and 2 Ni) and from 3.03 to 2.98 Å with Ni on Sb's site (9 Zr, which end at 2.80 to 3.16 Å).", "A learned potential (PET-OMat) gave DFT its first guesses, and found no other low minimum by pushing the atoms around this pair, leaving aside any in which it goes back. Also relaxed: Ni–Zr2 (4.86 Å) from a pushed guess, 3.61 eV higher; Ni–Zr2 (4.86 Å) from its first guess, 3.67 eV higher. Ni–Zr2 (2.63 Å) doesn't count, since on relaxing one of the two atoms goes back to its own site. Further pairs were relaxed only with that potential, which puts Sb–Zr1 (3.03 Å), Sb–Zr2 (3.11 Å), Sb–Zr2 (2.95 Å) and 2 more higher, though it can misrank them."]}, "run_times": {"this_property": ["The learned potential PET-OMat, relaxations of a supercell with an antisite pair, 2 runs (54 atoms): 29 s (7 defect positions) and 33 s (1 defect position) on 16 vCPUs (AMD EPYC).", "r²SCAN relaxation in a fixed cell, 6 runs (54 atoms, 3×3×3 k-mesh): from 65 s (4 steps) to 3.1 min (12 steps) on 16 vCPUs (AMD EPYC), summing to 12 min.", "r²SCAN single point, 12 runs: from 21 s (18 atoms, 384 k-points) to 4.3 min (54 atoms, 3×3×3 k-mesh, spin-polarised) on 16 vCPUs (AMD EPYC), summing to 36 min.", "r²SCAN single point (18 atoms, 81 k-points): 15 s on 4 vCPUs (AMD EPYC).", "Together these used 13 vCPU-hours.", "Its runs, timed or not, include those on the perfect crystal."]}}